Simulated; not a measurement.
{"subject": "Diffusion of one Ru adatom on monolayer 1T-SnS₂", "series": ["Adatoms on monolayer 1T-SnS₂, in which the adatom changes", "Ru adatoms on free-standing monolayers, in which the monolayer changes"], "substrate": "The cell has Sn₁₆S₃₂ and one adatom, in 14.62 × 14.62 Å at 60°, and is 18.4 Å high. The sheet is free-standing, with no atom held, and its unstrained r²SCAN+rVV10 lattice constant is 3.655 Å. The clean slab was relaxed in each semilocal method, also from one random shake, which found nothing lower by over 0.02 eV.", "method": {"r²SCAN+rVV10": "Plane-wave PAW in the DFT code, with a cutoff of 450 eV (the middle of a smooth one), 2 × 2 k-points centred on Γ, Gaussian smearing of 0.01 eV extrapolated to zero, and a dipole correction. Spin is collinear, with a free moment. Each site and saddle is converged to 0.03 eV/Å on DFT's own forces, and each saddle's DFT curvature along its path is negative or nearly zero, unless a doubt says otherwise. Forces had an SCF tolerance of 1e-6 eV an atom, which is looser than the default. Each energy had the default, and the program's search for lower electronic states.", "rev-vdW-DF2": "Converged in the same way at its own lattice constant (+0.8%), with a cutoff of 420 eV. Its points began at r²SCAN+rVV10's, and it had no search of its own for other sites or paths.", "PBEsol": "Converged in the same way at its own lattice constant (-0.3%), with a cutoff of 420 eV. Its points began at r²SCAN+rVV10's, and it had no search of its own for other sites or paths.", "HSE06+D3(BJ)": "Single points on r²SCAN+rVV10's structures, at 420 eV, with the search for lower electronic states. D3 has its published weights, under which its coefficients can jump along a path, so the barriers are HSE06's without it. Only each route's highest saddle was repeated.", "search": "The learned potential PET-MAD-S v1.6.0, corrected to this case's 22 r²SCAN+rVV10 points, proposed the structures. From 8 unlike places it found 2 sites and traced 2 paths between sites. Exchange with the surface's atoms isn't covered. Every energy here is DFT's, but which sites a saddle joins, and the stability of each point in other directions, rest on that corrected potential.", "left_out": "The energies have no zero-point or thermal part, and no spin–orbit coupling. The cell is neutral, and the surface has no defects but those named."}, "known_errors": ["Against 87 measured barriers on flat faces, mostly of metals, r²SCAN+rVV10's median error is 26% (0.08 eV), more often too high than too low, which misses our mark of 20%. Between cases that share an adatom or a substrate and differ by over 0.1 eV, it has the right order in 169 of 186 pairs, with a mean error of 47% of the mean difference. The measurements have errors too, and those of different laboratories sometimes differ severalfold. Only 9 of them aren't on metals (Ge(001), Si(001), TiO2(110), graphene), and there the median error is 31% (0.09 eV), or 26% in PBEsol.", "Against 26 measured adsorption energies of metal atoms, nearly all on metals, r²SCAN+rVV10's median error is 26% (0.53 eV; always guessing the measured median gives 15%), and it binds too strongly in 21. That misses our mark of 10%.", "A harder search from other starts, begun on another potential, was made for 10 random cases of this sort. It changed 1 of 8 barriers by over 0.03 eV (+0.03 eV), and 1 more had a value in only one of the searches. Rearranged structures are only met by chance, and it met one over 0.1 eV below the usual search's lowest in none of those cases. In one its lowest site was 0.4 eV (15%) higher.", "In 5 random cases on sheets, a wider cell changed barriers by a mean of 0.01 eV (2% of their mean size) and at most 0.02 eV, and adsorption energies by a mean of 0.03 eV (1% of their mean size) and at most 0.08 eV. In 1 case the larger cell gave no barrier."], "meanings": "An adsorption energy is from the clean slab and the free atom, and is negative where the atom binds. A barrier for hopping is the highest saddle on the lowest route that was found from the adatom's lowest site to a copy of it, less that site's energy. A structure counts as rearranged, and not as a site, if an atom of the slab has left its place, or if the adatom lies over 2 Å below where it would touch the slab from above (by covalent radii).", "doubts": ["Some of these results are doubtful; see the notes after them."], "energies_eV": {"barrier for hopping, in the easiest direction": {"r²SCAN+rVV10": 2.278, "rev-vdW-DF2": 2.538, "PBEsol": 2.673, "HSE06": 2.244}, "adsorption energy": {"r²SCAN+rVV10": -4.768, "rev-vdW-DF2": -5.659, "PBEsol": -6.162, "HSE06+D3(BJ)": -4.525}}, "agreement_between_methods": ["The barrier for hopping spans 0.429 eV among these 4 methods, or 18% of their mean size.", "The adsorption energy spans 1.637 eV among these 4 methods, or 31% of their mean size.", "They agree on the sign of each energy that more than one of them gives."], "rates_per_second": {"about": "At 25, 100, 250 and 400 °C, for crossing one copy of that saddle from the site that its barrier counts from, by transition-state theory with no tunnelling or recrossing. Every method takes r²SCAN+rVV10's prefactors, which treat the adatom alone, on a held slab, as a quantum harmonic oscillator. The prefactors haven't been checked against measurements, and an error of 0.1 eV in a barrier changes a rate 49-fold at 25 °C and 5.6-fold at 400 °C.", "hopping, in the easiest direction": {"prefactor": "9.2e12, 9.0e12, 8.9e12, 8.8e12 (from vibrations of 5.6, 5.6 and 5.9 THz at the site, and 4.1 and 5.1 THz across the saddle)", "r²SCAN+rVV10": "2.9e-26, 1.5e-18, 1.0e-9, 7.8e-5", "rev-vdW-DF2": "1.2e-30, 4.8e-22, 3.1e-12, 8.8e-7", "PBEsol": "6.0e-33, 7.1e-24, 1.6e-13, 8.6e-8", "HSE06": "1.1e-25, 4.4e-18, 2.1e-9, 1.4e-4", "fastest_over_slowest": "1.8e7, 6.2e5, 1.4e4, 1.6e3"}}, "routes_in_r²SCAN+rVV10": {"barrier for hopping, in the easiest direction": "Routes of this height span the whole plane. On the corrected potential one of them has 2 moves, of 2.3 and 2.3 Å, and advances by (-1.8, -3.2) Å."}, "sites_and_saddles_in_r²SCAN+rVV10": {"lowest site": {"place": "the site above Sn", "nearest_neighbours_A": "3 S at 2.29, 1 Sn at 2.47", "height_over_the_clean_slab's_outermost_atom_A": 0.32, "most_displaced_atom_of_the_slab": "Sn, by 0.69 Å", "adatom's_Bader_charge_e": 0.36, "adatom's_Hirshfeld_moment_muB": 1.16, "cell's_moment_muB": 2.0, "highest_filled_and_lowest_empty_level_at_the_sampled_k_points_from_the_vacuum_eV": {"r²SCAN+rVV10": [-5.67, -5.21], "HSE06+D3(BJ)": [-5.94, -4.97]}, "atoms_around_the_adatom_A": "Ru 0.00 0.00 0.00; S 0.00 -2.28 -0.20; S 1.97 1.14 -0.20; S -1.97 1.14 -0.20; Sn 0.00 0.00 -2.47; S -1.95 -1.13 -3.39; S 0.00 2.26 -3.39; S 1.95 -1.13 -3.39; Sn -1.86 3.18 -1.76; Sn 1.86 3.18 -1.76; Sn -1.82 -3.20 -1.76; Sn -3.68 0.02 -1.76; Sn 1.82 -3.20 -1.76; Sn 3.69 0.02 -1.76"}, "saddle of the hop": {"energy_over_the_lowest_site_eV": 2.278, "place": "0.7 Å from the site above Sn", "nearest_neighbours_A": "2 S at 2.25", "height_over_the_clean_slab's_outermost_atom_A": 1.38, "most_displaced_atom_of_the_slab": "Sn, by 0.48 Å", "adatom's_Bader_charge_e": 0.48, "adatom's_Hirshfeld_moment_muB": 1.86, "cell's_moment_muB": 2.0, "highest_filled_and_lowest_empty_level_at_the_sampled_k_points_from_the_vacuum_eV": {"r²SCAN+rVV10": [-5.24, -4.8], "HSE06+D3(BJ)": [-5.27, -4.64]}, "adatom's_rough_share_of_the_motion_along_the_path": 0.9, "atoms_around_the_adatom_A": "Ru 0.00 0.00 0.00; S -1.63 0.30 -1.53; S 1.63 0.30 -1.53; S 0.00 -2.69 -1.50; Sn 0.00 -0.72 -3.33; S 0.00 3.49 -1.37"}, "other site 1": {"energy_over_the_lowest_site_eV": 1.494, "place": "the site above a chalcogen of the lower plane", "nearest_neighbours_A": "3 S at 2.26", "height_over_the_clean_slab's_outermost_atom_A": 1.23, "most_displaced_atom_of_the_slab": "S, by 0.31 Å", "adatom's_Bader_charge_e": 0.52, "adatom's_Hirshfeld_moment_muB": 1.19, "cell's_moment_muB": 2.0, "highest_filled_and_lowest_empty_level_at_the_sampled_k_points_from_the_vacuum_eV": {"r²SCAN+rVV10": [-5.36, -5.01]}, "atoms_around_the_adatom_A": "Ru 0.00 0.00 0.00; S 1.61 -0.93 -1.29; S 0.00 1.86 -1.29; S -1.61 -0.93 -1.29; Sn -1.83 1.06 -2.96; Sn 1.83 1.06 -2.96; Sn 0.00 -2.11 -2.96"}}, "clean_surface": {"band_edges_on_a_Γ_centred_3x3_mesh_from_the_vacuum_eV": {"r²SCAN+rVV10": [-7.12, -5.16], "HSE06+D3(BJ)": [-7.41, -4.94]}, "the_same_at_the_k_points_of_the_adatom's_runs,_which_can_miss_the_edges": {"r²SCAN+rVV10": [-7.12, -5.16], "HSE06+D3(BJ)": [-7.41, -4.94]}}, "free_atom": {"moment_muB": {"r²SCAN+rVV10": 4.0, "rev-vdW-DF2": 4.0, "PBEsol": 4.0, "HSE06+D3(BJ)": 4.0}}, "notes_on_the_results": {"doubts": ["In rev-vdW-DF2 and PBEsol the spin differs between a site and its saddle. The barrier assumes that it changes freely, and a crossing of the two states elsewhere on the path could lie higher.", "The methods give the adatom unlike spins at its lowest site, with 1.2 μB in r²SCAN+rVV10, 0.0 μB in rev-vdW-DF2, 0.0 μB in PBEsol and 1.3 μB in HSE06+D3(BJ)."]}, "run_times": ["r²SCAN+rVV10 scan of a sheet's lattice constant in the DFT code (3 atoms): 14 s on 8 vCPUs (AMD EPYC).", "r²SCAN+rVV10 relaxation of a clean slab (48 atoms): 58 s on 16 vCPUs (AMD EPYC).", "search for sites and paths on the learned potential PET-MAD-S v1.6.0 (49 atoms): 61 s on 8 vCPUs (Intel Xeon).", "r²SCAN+rVV10 single points that steer the search in the DFT code, 5 runs (49 atoms): 121 to 545 s each on 16 vCPUs (AMD EPYC, AMD EPYC 9755, Intel Xeon, Intel Xeon 6975P-C).", "search for sites and paths on the learned potential PET-MAD-S v1.6.0, corrected to the DFT points so far, 3 runs (49 atoms): 303 to 525 s each on 8 vCPUs (AMD EPYC, Intel Xeon).", "r²SCAN+rVV10 points that settle a minimum, and its search for lower states, in the DFT code, 2 runs (49 atoms): 277 to 575 s each on 16 vCPUs (Intel Xeon, Intel Xeon Platinum 8488C).", "r²SCAN+rVV10 points that settle a saddle, and its search for lower states, in the DFT code (49 atoms): 370 s on 16 vCPUs (Intel Xeon).", "r²SCAN+rVV10 single point of a clean slab, with the search for lower states, in the DFT code (48 atoms): 44 s on 16 vCPUs (AMD EPYC).", "r²SCAN+rVV10 states of a free atom in the DFT code (1 atoms): 40 s on 8 vCPUs (AMD EPYC).", "r²SCAN+rVV10 single point of a clean slab, for its band edges, in the DFT code (48 atoms): 8 s on one H200.", "r²SCAN+rVV10 single points for the adatom's vibrations in the DFT code, 2 runs (49 atoms): 192 to 392 s each on 16 vCPUs (AMD EPYC, Intel Xeon).", "rev-vdW-DF2 scan of a sheet's lattice constant in the DFT code (3 atoms): 21 s on 8 vCPUs (AMD EPYC).", "rev-vdW-DF2 relaxation of a clean slab, 2 runs (48 atoms): 14 to 67 s each on 16 vCPUs (AMD EPYC).", "rev-vdW-DF2 single point of a clean slab, with the search for lower states, in the DFT code (48 atoms): 38 s on 16 vCPUs (AMD EPYC).", "rev-vdW-DF2 states of a free atom in the DFT code (1 atoms): 24 s on 8 vCPUs (AMD EPYC).", "rev-vdW-DF2 points that settle a minimum, and its search for lower states, in the DFT code (49 atoms): 241 s on 16 vCPUs (AMD EPYC).", "rev-vdW-DF2 points that settle a saddle, and its search for lower states, in the DFT code (49 atoms): 300 s on 16 vCPUs (Intel Xeon 6975P-C).", "PBEsol scan of a sheet's lattice constant in the DFT code (3 atoms): 15 s on 8 vCPUs (AMD EPYC).", "PBEsol relaxation of a clean slab, 2 runs (48 atoms): 8 to 37 s each on 16 vCPUs (AMD EPYC).", "PBEsol single point of a clean slab, with the search for lower states, in the DFT code (48 atoms): 32 s on 16 vCPUs (AMD EPYC).", "PBEsol states of a free atom in the DFT code (1 atoms): 14 s on 8 vCPUs (AMD EPYC).", "PBEsol points that settle a minimum, and its search for lower states, in the DFT code (49 atoms): 293 s on 16 vCPUs (Intel Xeon).", "PBEsol points that settle a saddle, and its search for lower states, in the DFT code (49 atoms): 130 s on 16 vCPUs (AMD EPYC).", "HSE06+D3(BJ) single point of a clean slab, with the search for lower states, in the DFT code (48 atoms): 22 s on one H200.", "HSE06+D3(BJ) states of a free atom in the DFT code (1 atoms): 29 s on 8 vCPUs (AMD EPYC).", "HSE06+D3(BJ) single point of a clean slab, for its band edges, in the DFT code (48 atoms): 8 s on one H200.", "HSE06+D3(BJ) single points, with the search for lower states, in the DFT code (49 atoms): 46 s on one H100."]}